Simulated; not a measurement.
{"formula": "Sc2CBi", "space_group": "P6_3/mmc", "property": "orbital make-up of the electronic states", "method": {"name": "r²SCAN, with Löwdin's projections of the states", "program": "our DFT code", "known_error": "In our tests on 61 crystals, our DFT code and VASP agreed within 0.05 eV on a centre and 1 point on a share nine times in ten, but another choice of orbitals often changes a share by 10 to 60% of itself, and typically moves a centre by 0.1 eV, or by 0.3 for an early metal's d and 0.7 for a metal's p."}, "notes": ["Our DFT code projects the states on free atoms' orbitals, made orthogonal by Löwdin's method, and our own script averages over energy, so counts and shares are approximate.", "A shell's centre is the mean energy of the middle 80% of its filled states, over all its element's atoms, and its marks are the means around their 10% and 90% points. Its count includes its share of the bonds, so a formally empty shell has one too.", "Energies are from the Fermi level, and states are counted down to −17 eV. A shell may have gaps between its marks, so its centre is a mean and needn't be a level. Weight in a distant band can pull a mark far out, and the centre too.", "Densities of states are of both spins, and are converged to about 5%, except beside narrow peaks and in dips. Those at the Fermi level are averaged over about 0.1 eV, so beside a steep edge they take in its tail.", "The rest of the states lies in shells that aren't named, such as most elements' outer s, or in no orbital, as between the atoms. Most metals' empty p shells aren't projected on, so their neighbours' counts and shares take in part of that weight.", "The d shell of Sc is wide enough to take in part of the neighbours' states, so its weight in the filled states and at the Fermi level can be too high.", "These states are calculated without spin–orbit coupling, which would split Bi 6p."], "structure": {"cell": {"a": 3.453, "c": 14.57}, "sites": [["Sc", "4f", "1/3", "2/3", 0.5808], ["C", "2a", 0, 0, 0], ["Bi", "2c", "1/3", "2/3", 0.25]], "relaxed_in": "r²SCAN", "starting_structure": "a calculated one, made by putting other elements into a structure from the Materials Project or the Crystallography Open Database and relaxing it with the learned potential PET-OMat"}, "values": {"filled_shells": {"Sc 3d": {"electrons_per_atom": 1.8, "centre_eV": null, "lower_mark_eV": null, "upper_mark_eV": -0.6}, "C 2p": {"electrons_per_atom": 3.5, "centre_eV": -2.38, "lower_mark_eV": -3.7, "upper_mark_eV": -1.8}, "Bi 6s": {"electrons_per_atom": 1.8, "centre_eV": -11.44, "lower_mark_eV": -13.0, "upper_mark_eV": -7.8}, "Bi 6p": {"electrons_per_atom": 3.6, "centre_eV": -3.2, "lower_mark_eV": null, "upper_mark_eV": -1.1}}, "states_at_the_fermi_level_per_eV_per_atom": 0.28, "mean_states_per_eV_per_atom_in_ranges_from_the_fermi_level": {"−1.5 to 0 eV": 0.2, "−0.3 to 0 eV": 0.33, "0 to 0.3 eV": 0.3, "0 to 1.5 eV": 0.5}, "shares_at_the_fermi_level_percent": {"Sc 3d": 72, "Bi 6p": 21, "C 2p": 1, "Bi 6s": 1, "the rest": 4}, "states_at_the_fermi_level_per_eV_per_atom_of_its_element": {"Sc 3d": 0.4, "C 2p": 0.015, "Bi 6s": 0.011, "Bi 6p": 0.23}}, "ground_state": {"method": "r²SCAN", "program": "our DFT code", "energy_above_hull_meV_per_atom": 0, "magnetic_order": "none"}, "notes_on_the_results": {"notes": ["Part of Sc 3d lies far down, among the s bands, which pull its lower mark down to −7.6 eV, and can pull its centre too, which comes out at −2.51 eV, so neither is given as a value.", "Part of Bi 6p lies far down, among the s bands, which pull its lower mark down to −5.8 eV, so that isn't given as a value.", "Within 1.5 eV of the Fermi level the density of states, per eV and atom and averaged over about 0.1 eV, is highest (0.78) at +0.60 eV. Within 1.5 eV of the Fermi level it is lowest (0.14) at −1.05 eV."]}, "run_times": {"this_property": ["Our DFT code, r²SCAN single point with density of states (8 atoms, 432 k-points, 2,420-point k-mesh for the density of states): 33 s on 4 vCPUs (AMD EPYC)."]}}